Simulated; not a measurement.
{"formula": "La3Au2Sb3", "space_group": "P6_3/mmc", "property": "Mössbauer parameters", "of": {"nucleus": "197Au"}, "method": {"name": "r²SCAN+rVV10", "program": "dft", "known_error": "Those of linear gold(I) were 11 to 38% too small, and those of square-planar gold(III) up to 1.9 mm/s off, most of all where the measured one is near zero."}, "notes": ["Spin–orbit coupling is left out, which can move the gradients at and beside Au and Sb. In our tests it moved some heavy elements' by next to nothing, and Bi's in Bi₂Se₃ by over half.", "The line was fitted to shifts from −1.47 to +2.45 mm/s, so one outside that range may be further off."], "caution": "The crystal's structure or ground state is in some doubt; see the notes after the results.", "structure": {"cell": {"a": 4.648, "c": 24.488}, "sites": [["La", "2c", "1/3", "2/3", 0.25], ["La", "4f", "1/3", "2/3", 0.076], ["Au", "4e", 0, 0, 0.1875], ["Sb", "2a", 0, 0, 0], ["Sb", "4f", "1/3", "2/3", 0.6537]], "relaxed_in": "r²SCAN+rVV10", "starting_structure": "a calculated one, made by putting other elements into a structure from the Materials Project or the Crystallography Open Database and relaxing it with the learned potential PET-OMat"}, "values": {"sites": {"Au": {"isomer_shift_mm_per_s": null, "quadrupole_splitting_mm_per_s": -0.46, "Vzz_1e21_V_per_m2": -4.34, "asymmetry": 0, "Vzz_axis": "along c (towards a neighbouring Au)"}}}, "ground_state": {"method": "r²SCAN+rVV10", "program": "dft", "energy_above_hull_meV_per_atom": 0, "magnetic_order": "none"}, "notes_on_the_results": {"notes": ["The parameters are for atoms at rest. Velocities are for the γ ray of 77.3 keV. The splitting has the sign of eQVzz, for the ground level's tabulated quadrupole moment Q of +547 mb (Stone, IAEA, INDC(NDS)-0833, 2021).", "At Au the isomer shift comes out as +3.25 mm/s.", "By Löwdin's projections in the DFT code, Au's d orbitals hold 9.61 electrons, and dxy + dx²−y² − (dxz + dyz)/2 − dz² is −0.06, with z along the axis of Vzz. These counts move charge from anions to cations, so they compare only between sites with like neighbours, and to about 0.03 electron. A positive imbalance makes Vzz more positive, but uneven p orbitals, which aren't counted, often outweigh it.", "The isomer shift is against a source in Pt, from the density at the nucleus by a straight line that is fitted to the measured shifts of 12 sites. It misses those by nearly a fifth of their range, so the shift isn't given as a value.", "The remaining notes are on the crystal's structure and ground state.", "The ground state's bands, in r²SCAN+rVV10, touch or overlap only slightly, and that functional can close a real gap."]}, "run_times": {"this_property": ["r²SCAN+rVV10 single point with electric field gradients (16 atoms, 588 k-points): 85 s on 4 vCPUs (Intel Xeon).", "r²SCAN+rVV10 single point with electric field gradients on a coarser k-mesh as a check (16 atoms, 242 k-points): 37 s on 4 vCPUs (Intel Xeon).", "r²SCAN+rVV10 single point (16 atoms, 128 k-points): 43 s on 4 vCPUs (AMD EPYC).", "Together these used 11 vCPU-minutes."]}}